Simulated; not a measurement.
{"property": "formation energy and charge levels of a defect in a 2D semiconductor or insulator", "host": "monolayer ZrSe₂ (1T)", "formula": "ZrSe2", "defect": "Ta on a site of Zr", "symbol": "Ta_Zr", "series": ["Atoms on a site of Zr, in monolayer ZrSe₂, with what is put in changing", "Monolayers with Ta on the site of a cation, with the host changing"], "method": "Plane-wave PAW DFT in our DFT code, on a free-standing monolayer that repeats only in its plane, with no symmetry and no vibrations. r²SCAN+rVV10 made 44 rough relaxations in a cell of 36 sites at one k-point, from different sites, remade bonds, random moves and net spins, and from the lowest neutral shapes among 120 relaxations in the learned potential PET-MAD and in another. r²SCAN+rVV10 relaxed the lowest few at each charge in the main cell of 108 sites at Γ, and HSE06, which has no dispersion here, relaxed the lowest few of those, and each charge's shape at the next. r²SCAN+rVV10 also tried HSE06's lowest. rev-vdW-DF2 relaxed only r²SCAN+rVV10's lowest, or failing that HSE06's. Each of these three functionals has its own lattice, which is held. Forces were brought under 0.025 eV/Å. The charges from −2 to +2 were tried. The screened hybrid is a single point on HSE06's structure. It is r²SCAN with a share of exact exchange that follows the sheet's calculated screening, from 7% at short range to 100% at long range. Spin–orbit coupling is only in the values that name it, which are single points with any moment along the normal. Each listed charge's lowest state in the main cell was tested by our DFT code's search for lower electronic states. A charged cell is corrected to a lone defect by our own form of the dielectric-slab correction (after Komsa and others, Phys. Rev. X 4, 031044), with r²SCAN+rVV10's static polarisabilities and the far atoms' potentials.", "lab_check_and_known_error": "This kind missed its lab check for levels, sites and ionisation energies, and passed it for the type of doping. The levels were measured by tunnelling in Mo and W dichalcogenides on substrates, while these sheets are free, and are themselves uncertain by 0.1 to 0.35 eV. With spin–orbit shifts added, HSE06's one-electron levels missed 21 measured depths by 0.30 eV on average (14% of the gap, against a mark of 10%), mostly by being shallower, and ordered 87% of clearly different pairs rightly. Its charge transition levels missed 12 by 0.29 eV (15%), the screened hybrid's by 0.27 (14%), and both ordered only 55% rightly. HSE06 had the measured type of doping in 24 of 26 cases, and the site, shape or spin in 10 of 14, some of them measured on thicker crystals, and two hosts' ionisation energies missed by 3% on average. Before doubtful measurements were set aside those were 25 of 29, 10 of 15 and, for three hosts, 6%. No formation energy was checked against a measurement. In r²SCAN+rVV10, and mostly in Mo and W dichalcogenides, a cell about twice as large moved formation energies and levels by 0.02 eV on average (under 1% of the mean energy or gap), though a shallow carrier's can move by 0.2. In that functional VASP repeated 49 formation energies to 0.02 eV on average (0.7% of their mean size), and 99 levels to under 0.01 eV (0.3% of the gap). In 59 cases from across this kind, a search with three times the starts found an HSE06 state that was over 0.1 eV lower (4% of a typical gap) at 10 of 195 charges, by up to 0.85 eV, though at none in a Mo or W dichalcogenide.", "definitions": "A defect counts as named while its guests stay near their sites and no other atom leaves its own by most of a bond. Other defects of the same atoms, such as swaps, weren't searched in full. Charge transition levels are thermodynamic, between the lowest shapes and spins found at each charge, and include the weakly screened energy of charging a sheet in vacuum. Of the band gaps, only the screened hybrid's and G₀W₀'s have that energy too, so a level just beyond another method's edge (a negative depth) can be inside a free sheet's gap. The screened hybrid's depths can be a few tenths of an eV too large, as its gap is mostly wider than G₀W₀'s and lacks spin–orbit coupling. A substrate or a dielectric would narrow the gap, and make donors and acceptors shallower. A carrier spreads over the cell if its mean weight on the outer half of the atoms is over 60% of that on all. A charge that is only such a carrier isn't counted, and a method that doesn't hold a charge has no value for its levels. A defect that is positive at mid-gap acts as a donor, and one that is negative as an acceptor, while a neutral one may still be a deep trap. There two charges are given where a level lies within 0.1 eV, and a neutral defect's spread carrier counts as given up. The screening length is 2π times the in-plane polarisability. One-electron levels are Kohn–Sham eigenvalues above that method's valence band, aligned by the far atoms with no charge correction. They're among the ten bands on either side of the last filled one, less those that spread over the cell. Without spin or spin–orbit coupling each holds two electrons. HSE06's solid reservoirs have r²SCAN+rVV10's cells, which are scaled to its own minimum unless they hold layers, chains or molecules. In a limit that is rich in one of the host's elements, the monolayer sets the other's, and no further compound is considered. A method in which the monolayer is unstable against its elements has no such limits. Heights count from the bent sheet, and nearest atoms are in Å from the defect's middle, with z along the normal. Moments are Hirshfeld's. A small v is a vacancy.", "notes": ["At the charge +2, r²SCAN+rVV10 didn't hold a further hole at the defect.", "In HSE06 the charge -1 is stable over less than 0.15 eV, which is within the method's error.", "In the screened hybrid the charge -2 is stable over less than 0.15 eV, which is within the method's error."], "host_values": {"lattice_constants_Å": {"HSE06": [3.792], "r²SCAN+rVV10": [3.793], "rev-vdW-DF2": [3.777]}, "bonds_in_HSE06_Å": {"Zr–Se": [2.69]}, "band_gap_eV": {"HSE06": 1.21, "screened hybrid": 1.82, "r²SCAN+rVV10": 0.84, "rev-vdW-DF2": 0.46, "r²SCAN+rVV10 with spin–orbit coupling": 0.69, "G₀W₀ from r²SCAN, on HSE06's structure": 1.74}, "valence_band_from_the_vacuum_eV": {"HSE06": -6.18, "screened hybrid": -6.5, "r²SCAN+rVV10": -5.99, "rev-vdW-DF2": -5.76, "r²SCAN+rVV10 with spin–orbit coupling": -5.83}, "static_screening_length_in_r²SCAN+rVV10_Å": 169.1, "carriers_trapped_by_the_perfect_sheet": {"about": "In the same cells and methods, the sheet with no defect was searched for a pair of holes or of electrons that traps itself, from joined atoms and broken bonds, and in HSE06 for a single carrier, from a few distortions. A positive depth means that they are lower trapped than in the band, and a negative one that the state is metastable. No barrier to trapping was calculated, and none of this was checked against a measurement.", "states": [{"carriers": "two holes", "structure_in_HSE06": "Of the host's atoms, these have drawn together: Se–Se from 3.79 to 2.39 Å. Of the host's atoms, these have drawn apart: Se–Zr from 2.69 to 3.69 Å (×2). The sheet bends by 0.3 Å across the cell.", "transition": "(+2/0)", "above_the_valence_band_eV": {"HSE06": -0.48, "screened hybrid": -0.25, "r²SCAN+rVV10": -0.73}}]}, "formation_energy_eV_per_formula_unit": {"HSE06": -4.71, "r²SCAN+rVV10": -4.49, "rev-vdW-DF2": -3.9}}, "formation_energy_when_neutral_eV": {"from bcc Ta and hcp Zr": {"HSE06": 2.37, "r²SCAN+rVV10": 2.38, "rev-vdW-DF2": 2.04}, "on the two limits": "They are lower bounds, since a guest's own compounds with the host's elements may form first, which can raise them by several eV.", "Zr-rich, with Ta from bcc Ta": {"HSE06": 2.37, "r²SCAN+rVV10": 2.38, "rev-vdW-DF2": 2.04}, "Se-rich, with Ta from bcc Ta": {"HSE06": -2.34, "r²SCAN+rVV10": -2.11, "rev-vdW-DF2": -1.86}}, "charge_with_the_Fermi_level_at_mid_gap": {"HSE06": "+1", "screened hybrid": "+1", "r²SCAN+rVV10": "+1", "rev-vdW-DF2": "+1 or 0"}, "charges_stable_within_the_gap": {"HSE06": [1, 0, -1], "screened hybrid": [1, 0, -1, -2]}, "charge_transition_levels": [{"transition": "(+1/0)", "from_the_vacuum_eV": {"HSE06": -5.35, "screened hybrid": -5.38, "r²SCAN+rVV10": -5.42, "rev-vdW-DF2": -5.5, "r²SCAN+rVV10 with spin–orbit coupling": -5.41}, "above_the_valence_band_eV": {"HSE06": 0.83, "screened hybrid": 1.12, "r²SCAN+rVV10": 0.57, "rev-vdW-DF2": 0.26, "r²SCAN+rVV10 with spin–orbit coupling": 0.42}, "below_the_conduction_band_eV": {"HSE06": 0.38, "screened hybrid": 0.71, "r²SCAN+rVV10": 0.27, "rev-vdW-DF2": 0.2, "r²SCAN+rVV10 with spin–orbit coupling": 0.27}}, {"transition": "(0/-1)", "from_the_vacuum_eV": {"HSE06": -5.0, "screened hybrid": -5.03, "r²SCAN+rVV10": -5.08, "r²SCAN+rVV10 with spin–orbit coupling": -5.08}, "above_the_valence_band_eV": {"HSE06": 1.18, "screened hybrid": 1.47, "r²SCAN+rVV10": 0.9, "r²SCAN+rVV10 with spin–orbit coupling": 0.75}, "below_the_conduction_band_eV": {"HSE06": 0.03, "screened hybrid": 0.35, "r²SCAN+rVV10": -0.06, "r²SCAN+rVV10 with spin–orbit coupling": -0.06}}, {"transition": "(-1/-2)", "from_the_vacuum_eV": {"HSE06": -4.7, "screened hybrid": -4.74, "r²SCAN+rVV10": -4.81, "r²SCAN+rVV10 with spin–orbit coupling": -4.81}, "above_the_valence_band_eV": {"HSE06": 1.48, "screened hybrid": 1.76, "r²SCAN+rVV10": 1.18, "r²SCAN+rVV10 with spin–orbit coupling": 1.03}, "below_the_conduction_band_eV": {"HSE06": -0.27, "screened hybrid": 0.06, "r²SCAN+rVV10": -0.34, "r²SCAN+rVV10 with spin–orbit coupling": -0.34}}], "agreement_of_the_methods": "HSE06, r²SCAN+rVV10 and rev-vdW-DF2 agree on the sign of the formation energy from the elements, and span 0.34 eV, or 14% of the largest. HSE06, screened hybrid, r²SCAN+rVV10 and rev-vdW-DF2 agree on its charge at mid-gap, though a level lies close to there. From the vacuum, the 4 functionals' (+1/0) levels span 0.15 eV, or 12% of HSE06's gap. From the vacuum, the 3 functionals' (0/-1) levels span 0.08 eV, or 7% of HSE06's gap. From the vacuum, the 3 functionals' (-1/-2) levels span 0.11 eV, or 9% of HSE06's gap.", "states": [{"charge": 1, "method": "HSE06", "net_spin_μB": 0, "structure": "One Ta lies on a site of Zr, with 6 Se at 2.56, 2.58 (×2), 2.60 (×2) and 2.62 Å and 6 Zr at 3.80 (×3) and 3.82 (×3) Å.", "Bader_charges_e": ["Ta +2.05"], "one_electron_levels_in_the_gap_eV": {"HSE06": ["1.12: empty, 53% on Zr, 36% on Se, 12% on Ta"], "r²SCAN+rVV10 with spin–orbit coupling": ["0.59 (×2): empty"]}, "charge_correction_eV": 0.41, "nearest_atoms": ["Ta 0.00 0.00 -0.02", "Se -0.02 -2.06 -1.54", "Se 1.79 -1.01 1.53", "Se 1.80 1.07 -1.53", "Se -0.02 2.11 1.53", "Se -1.82 -1.01 1.53", "Se -1.83 1.07 -1.53", "Zr 1.90 -3.28 0.01", "Zr -1.91 3.32 0.01", "Zr -1.93 -3.27 0.01", "Zr 3.80 0.03 0.00", "Zr 1.88 3.33 0.01", "Zr -3.82 0.03 0.00"]}, {"charge": 0, "method": "HSE06", "net_spin_μB": 1, "structure": "One Ta lies on a site of Zr, with 6 Se at 2.61 (×5) and 2.62 Å and 6 Zr at 3.77 Å.", "largest_moments_μB": ["Ta 0.42", "Zr 0.05"], "Bader_charges_e": ["Ta +1.92"], "one_electron_levels_in_the_gap_eV": {"HSE06": ["0.73: up, filled, 35% on Se, 33% on Zr, 31% on Ta"], "r²SCAN+rVV10 with spin–orbit coupling": ["0.50: filled"]}, "nearest_atoms": ["Ta 0.00 0.00 -0.01", "Se 1.82 -1.04 1.54", "Se 0.00 -2.10 -1.55", "Se 0.00 2.10 1.55", "Se 1.82 1.05 -1.55", "Se -1.82 -1.04 1.55", "Se -1.82 1.06 -1.55", "Zr -1.88 -3.25 0.00", "Zr 1.88 3.26 0.00", "Zr -3.77 0.01 0.00", "Zr -1.89 3.27 0.00", "Zr 1.89 -3.26 0.00", "Zr 3.77 0.00 0.00"]}, {"charge": -1, "method": "HSE06", "net_spin_μB": 2, "structure": "One Ta lies on a site of Zr, with 6 Se at 2.63 (×4) and 2.67 (×2) Å and 6 Zr at 3.67 (×2), 3.69 (×2) and 3.78 (×2) Å.", "largest_moments_μB": ["Ta 0.79", "Zr 0.13", "Zr 0.13", "Zr 0.12", "Zr 0.12", "Se 0.05", "Se 0.05"], "Bader_charges_e": ["Ta +1.78"], "one_electron_levels_in_the_gap_eV": {"HSE06": ["0.72: up, filled, 35% on Se, 35% on Zr, 30% on Ta", "0.76: up, filled, 36% on Se, 35% on Zr, 29% on Ta"], "r²SCAN+rVV10 with spin–orbit coupling": ["0.50: filled", "0.58: filled"]}, "charge_correction_eV": 0.4, "nearest_atoms": ["Ta 0.00 0.00 0.00", "Se 1.82 -1.07 1.56", "Se -0.02 2.11 1.56", "Se 0.01 -2.11 -1.57", "Se -1.82 1.07 -1.57", "Se -1.83 -1.06 1.61", "Se 1.83 1.06 -1.62", "Zr 3.67 -0.01 -0.04", "Zr 1.83 3.19 -0.04", "Zr -1.84 -3.20 0.03", "Zr -3.69 0.01 0.02", "Zr -1.90 3.27 0.00", "Zr 1.89 -3.28 0.00"]}, {"charge": -2, "method": "HSE06", "net_spin_μB": 3, "structure": "One Ta lies on a site of Zr, with 6 Se at 2.65 Å and 6 Zr at 3.68 (×5) and 3.69 Å.", "largest_moments_μB": ["Ta 0.96", "Zr 0.16", "Zr 0.16", "Zr 0.16", "Zr 0.16", "Zr 0.16", "Zr 0.15"], "Bader_charges_e": ["Ta +1.71"], "one_electron_levels_in_the_gap_eV": {"HSE06": ["0.79: up, filled, 40% on Zr, 34% on Se, 26% on Ta", "0.83 (×2): up, filled, 40% on Zr, 36% on Se, 24% on Ta"], "r²SCAN+rVV10 with spin–orbit coupling": ["0.50: filled", "0.57 (×2): filled"]}, "charge_correction_eV": 1.62, "nearest_atoms": ["Ta 0.00 0.00 0.00", "Se 0.00 2.12 1.60", "Se -1.84 1.06 -1.60", "Se 1.83 -1.05 1.61", "Se 0.00 -2.11 -1.61", "Se -1.84 -1.05 1.60", "Se 1.83 1.06 -1.60", "Zr 1.84 -3.18 0.00", "Zr 3.67 0.01 0.00", "Zr -1.84 -3.18 0.00", "Zr -3.68 0.01 0.00", "Zr 1.84 3.19 0.00", "Zr -1.85 3.20 0.00"]}], "run_times": ["r²SCAN+rVV10 single point in our DFT code (36 atoms): 15 s on 4 vCPUs (AMD EPYC).", "r²SCAN+rVV10 rough relaxations of the search, up to eight in turn, in our DFT code, 13 runs (36 atoms): 62 to 1,980 s each on 4 vCPUs (AMD EPYC, Intel Xeon).", "relaxations with a learned potential, and not DFT (36 atoms): 7 s on one shared H100.", "relaxations with the learned potential PET-MAD, and not DFT (36 atoms): 107 s on 16 vCPUs (AMD EPYC).", "r²SCAN+rVV10 single point in our DFT code, 6 runs (108 atoms): 38 to 189 s each on 16 vCPUs (AMD EPYC, Intel Xeon).", "r²SCAN+rVV10 relaxation in our DFT code, 7 runs (108 atoms): 127 to 392 s each on 16 vCPUs (AMD EPYC, Intel Xeon).", "HSE06 single point in our DFT code (108 atoms): 16 s on one H200.", "HSE06 relaxation in our DFT code, 3 runs (108 atoms): 13 to 26 s each on one H200.", "HSE06 relaxation in our DFT code, 2 runs (108 atoms): 737 to 2,212 s each on 16 vCPUs (AMD EPYC, Intel Xeon).", "HSE06 search for a lower electronic state in our DFT code, 3 runs (108 atoms): 49 to 52 s each on one H200.", "r²SCAN+rVV10 search for a lower electronic state in our DFT code, 5 runs (108 atoms): 391 to 787 s each on 16 vCPUs (AMD EPYC, Intel Xeon).", "screened hybrid single point in our DFT code (108 atoms): 32 s on one H200.", "screened hybrid single point with a search for a lower electronic state in our DFT code, 3 runs (108 atoms): 51 to 135 s each on one H200.", "rev-vdW-DF2 single point in our DFT code (108 atoms): 57 s on 16 vCPUs (AMD EPYC).", "rev-vdW-DF2 relaxation with a search for a lower electronic state in our DFT code, 4 runs (108 atoms): 142 to 249 s each on 16 vCPUs (AMD EPYC, Intel Xeon).", "r²SCAN+rVV10 spin–orbit single point in our DFT code (108 atoms): 15 s on one H200.", "r²SCAN+rVV10 spin–orbit single point with a search for a lower electronic state in our DFT code, 3 runs (108 atoms): 22 to 55 s each on one H200.", "HSE06 search for a lower electronic state in our DFT code (108 atoms): 1,266 s on 32 vCPUs (Intel Xeon).", "screened hybrid single point with a search for a lower electronic state in our DFT code (108 atoms): 135 s on one H100.", "r²SCAN+rVV10 spin–orbit single point with a search for a lower electronic state in our DFT code (108 atoms): 41 s on one H100."]}